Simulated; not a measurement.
{"material": "amorphous SiO₂/largely crystalline HfO₂ with an oxide layer of 50% Be and 50% Mg, at 10.9×10¹⁴ cations/cm²", "family": "thinner and thicker dipole layers between amorphous silica and largely crystalline hafnia", "design": {"dopant": "Be", "codopant": "Mg", "share": 50, "cations": 12}, "added_cations_1e14_per_cm2": {"Be": 5.44, "Mg": 5.44}, "method": "Learned potentials made this structure. NEP89 quenched the two films, and PET-MAD relaxed them, and then, with every mass set to 25 u, melted the middle of the stack at 5000 K, held it at 3200 K for 4.5 ps, cooled it to 1400 K in 9 ps and then to 100 K, and relaxed it. r²SCAN at 500 eV (PAW, Γ point, dipole correction) then relaxed it for up to 12 steps, towards 0.12 eV/Å. Atoms tagged 0 stayed where the potentials put them, and those tagged 2 moved as one body. The undoped stacks' and crystalline oxides' values were calculated beforehand in the DFT code, with the same PAW files. A threshold shift is the vacuum step of a blank, which is the same stack with a layer of HfO₂, less this stack's. The blank's layer has as many cations as this one. What HSE06 adds to the blank is taken from a blank with eight. No cell was tested for whether bonds still join the silica to the hafnia.", "check_against_measurements": "At this dose the method failed its check. With La, Al and Y, mean shifts from the blank were 0.37 V off, where predicting no shift gives 0.29, though the three came out in the measured order. From the stack with no layer, which wasn't the check's zero, they were 0.20 V off. The measured values were interpolated or scaled from other doses, and the other elements and quantities are unchecked at this one. No measured shift was compared for Be. Measured with Mg alone, in other stacks: −0.2 V (Ritzenthaler et al., ICICDT 2015) and −0.5 V (Sato et al., VLSI Symposium 2008), both at unknown doses.", "limits": "There is no silicon channel, gate metal or fixed charge, and the layer was put at the interface by hand. The potentials have no explicit long-range electrostatics. PET-MAD's energies favour large dipoles more than r²SCAN's do, so it probably exaggerates differences between layers. The slab's free faces can set its gap. The melt's height is fixed by an assumed volume for each oxide, which the added thickness mostly repeats.", "note": "This is one small glass. Its step scatters from glass to glass by 0.6 to 1.2 V, depending on the layer, so only the mean of many is a prediction. A state's shares are as the DFT code divides it among the atoms, and another division would give other shares.", "zero_of_the_shifts": "The blank only adds HfO₂ to HfO₂, which should shift nothing, yet its vacuum step lies 0.41 ± 0.05 V from that of the stack with no layer, for an unknown cause. So the zero of these shifts is unsure by about that much, and those from the blank were mostly more negative than the measured ones. This layer's mean shift is negative from the blank and positive from the stack with no layer, so the calculation doesn't show which way it moves a threshold.", "threshold_shift_of_all_cells_V": {"mean": -0.399, "standard_error": 0.084, "cells": 128, "mean_from_the_stack_with_no_layer": 0.011}, "r2SCAN": {"vacuum_step_hafnia_less_silica_eV": -2.507, "slab_gap_eV": 3.703, "highest_filled_state_shares": {"O": 0.94, "Si": 0.01, "Hf": 0.02, "Be": 0.01, "Mg": 0.02}, "lowest_empty_state_shares": {"O": 0.4, "Si": 0.0, "Hf": 0.6, "Be": 0.0, "Mg": 0.0}, "threshold_shift_V": 0.668, "largest_force_left_eV_per_angstrom": 0.07, "dopants": {"Be": {"effective_coordination_number": 3.36, "oxygen_bond_angstrom": 1.594, "share_of_its_oxygens_on_Si": 0.42, "share_of_its_oxygens_on_Hf": 0.58}, "Mg": {"effective_coordination_number": 4.27, "oxygen_bond_angstrom": 2.032, "share_of_its_oxygens_on_Si": 0.5, "share_of_its_oxygens_on_Hf": 0.56}}, "Si_O_Si_bridges": 42, "oxygens_on_one_Si": 13, "O_O_bonds": 0}, "structure_from_the_learned_potentials": {"cell_angstrom": [10.5, 10.5, 29.0], "elements": "O O O O O Si Si O O O O O O O Si O O Si O O O Si Si Si Si O O Si O O O Si O Si O O O O O O O Si O O O Si O Si O O Si Si O O Si O Si O O Si Si O O O Si O Si O O Si O Si O O O O Hf Hf O Hf Hf O O O O O O O O Hf O O Hf Hf O Hf O Hf Hf O O O Hf O Hf Hf O Hf O Hf O O O O Hf O Hf Hf O Hf O Hf O Hf O O O O O O O O O O O O O O O Hf Hf Hf O O O Be O Be Mg O Be O O O Mg O O Mg O O Mg Be O O Mg Be Be Mg", "tags": "000100001100000111100001011101001111100100100110101111101101001110011110211212212211111222212122211111211222112122121222111211122212112221212112111111111111111111111111", "positions_angstrom": [[8.595, 2.858, 5.468], [7.49, 2.323, 7.778], [4.572, 2.184, 8.062], [5.857, 7.618, 12.718], [8.938, 7.068, 8.719], [7.246, 3.088, 6.369], [4.482, 1.883, 6.473], [7.182, 4.684, 6.651], [7.598, 3.714, 12.001], [4.506, 0.247, 9.852], [0.291, 10.341, 8.132], [3.583, 8.041, 6.016], [9.866, 8.601, 6.426], [5.073, 6.066, 6.58], [10.054, 2.414, 6.07], [10.104, 4.878, 11.753], [1.998, 5.87, 12.25], [4.488, 1.854, 9.636], [3.085, 2.18, 10.359], [5.875, 2.416, 5.789], [7.478, 7.368, 6.618], [3.532, 6.531, 6.62], [8.811, 2.454, 8.7], [5.866, 8.578, 11.419], [6.568, 6.095, 7.154], [8.82, 3.744, 9.671], [2.099, 9.403, 10.685], [2.428, 2.013, 11.836], [2.935, 6.519, 8.14], [3.293, 4.953, 10.345], [10.207, 0.818, 5.732], [3.209, 9.513, 6.603], [2.653, 3.457, 12.52], [0.667, 9.106, 11.445], [10.119, 1.734, 13.962], [3.179, 0.996, 12.905], [8.952, 1.138, 9.6], [2.65, 5.409, 5.806], [6.499, 6.269, 8.775], [5.693, 2.711, 10.317], [4.184, 0.282, 6.228], [2.167, 3.931, 6.347], [0.958, 5.843, 9.729], [8.343, 9.506, 8.245], [10.048, 2.59, 7.68], [7.639, 6.921, 9.716], [5.097, 4.655, 12.119], [9.527, 10.202, 9.142], [7.998, 5.953, 10.918], [0.786, 3.398, 5.644], [3.367, 4.843, 12.08], [3.814, 1.015, 14.427], [9.946, 9.464, 10.465], [4.469, 8.386, 10.564], [0.675, 6.026, 11.307], [2.064, 4.099, 7.982], [3.502, 9.456, 9.805], [2.777, 0.207, 15.416], [1.741, 9.798, 6.008], [8.668, 4.502, 11.083], [8.673, 8.107, 7.45], [3.147, 9.31, 8.206], [0.305, 7.539, 11.709], [6.24, 10.001, 12.104], [10.223, 2.949, 15.037], [3.262, 2.797, 5.942], [2.335, 5.307, 9.052], [7.077, 8.261, 10.38], [5.757, 2.152, 12.856], [6.021, 3.296, 11.809], [8.802, 2.722, 15.838], [0.245, 10.005, 6.542], [3.886, 2.699, 23.466], [7.657, 0.537, 17.62], [2.304, 9.9, 19.772], [1.445, 2.698, 23.526], [8.593, 0.975, 19.392], [2.594, 4.447, 23.1], [9.094, 7.947, 21.512], [0.847, 9.806, 18.174], [0.006, 6.197, 22.002], [9.135, 9.702, 23.462], [5.059, 7.978, 18.116], [2.714, 6.339, 19.055], [3.598, 5.39, 13.902], [7.026, 4.762, 17.799], [7.518, 8.134, 17.644], [9.134, 2.702, 23.464], [6.693, 2.7, 23.519], [2.593, 0.947, 23.099], [6.374, 0.95, 21.701], [0.13, 4.587, 17.824], [7.84, 4.449, 23.093], [3.848, 4.404, 19.301], [1.444, 9.696, 23.525], [0.007, 2.699, 21.996], [9.097, 0.956, 21.508], [3.54, 1.095, 19.377], [3.46, 8.258, 19.319], [4.9, 9.828, 19.91], [0.192, 10.351, 16.241], [7.526, 9.671, 19.79], [2.593, 7.946, 23.102], [8.295, 9.248, 15.074], [3.892, 4.339, 15.697], [5.256, 6.2, 21.992], [6.37, 4.45, 21.702], [7.841, 7.948, 23.094], [5.196, 0.146, 14.329], [6.187, 9.714, 18.252], [3.846, 0.95, 21.514], [2.583, 8.855, 17.514], [6.694, 6.2, 23.517], [3.887, 9.702, 23.471], [8.812, 8.082, 19.284], [3.845, 7.953, 21.515], [10.395, 6.186, 16.53], [7.843, 0.95, 23.091], [1.122, 0.948, 21.71], [0.009, 9.697, 21.995], [2.147, 5.722, 16.218], [1.158, 2.945, 17.993], [2.283, 2.813, 19.739], [5.256, 2.699, 21.993], [3.133, 3.526, 17.553], [5.48, 5.691, 19.855], [6.252, 7.596, 15.426], [1.12, 4.45, 21.714], [1.446, 6.197, 23.532], [3.889, 6.2, 23.468], [10.099, 9.65, 19.812], [6.694, 9.7, 23.52], [8.635, 6.178, 19.667], [0.427, 7.292, 14.97], [9.091, 4.455, 21.509], [3.842, 4.453, 21.512], [9.135, 6.199, 23.473], [10.352, 1.442, 18.62], [1.122, 7.944, 21.713], [6.143, 6.49, 17.089], [5.255, 9.7, 21.996], [7.393, 4.656, 19.711], [0.011, 4.537, 14.832], [6.372, 7.95, 21.703], [10.35, 7.866, 17.904], [1.433, 0.875, 16.04], [0.917, 1.586, 11.655], [5.717, 0.669, 12.902], [5.532, 6.064, 13.772], [4.94, 2.724, 19.818], [0.225, 0.948, 12.82], [1.002, 2.407, 15.975], [8.406, 6.32, 16.11], [2.151, 0.895, 17.685], [1.6, 5.895, 14.249], [4.356, 5.576, 17.379], [5.863, 4.922, 15.407], [8.747, 0.635, 15.962], [4.566, 0.343, 17.66], [7.929, 2.762, 19.727], [6.417, 9.043, 14.086], [7.848, 7.932, 15.875], [3.974, 2.502, 15.039], [0.392, 9.853, 12.88], [7.698, 4.299, 16.011], [3.253, 10.301, 16.919], [2.884, 6.166, 17.47], [10.296, 9.064, 14.65]]}, "structure_after_r2SCAN": {"cell_angstrom": [10.5, 10.5, 29.0], "elements": "O O O O O Si Si O O O O O O O Si O O Si O O O Si Si Si Si O O Si O O O Si O Si O O O O O O O Si O O O Si O Si O O Si Si O O Si O Si O O Si Si O O O Si O Si O O Si O Si O O O O Hf Hf O Hf Hf O O O O O O O O Hf O O Hf Hf O Hf O Hf Hf O O O Hf O Hf Hf O Hf O Hf O O O O Hf O Hf Hf O Hf O Hf O Hf O O O O O O O O O O O O O O O Hf Hf Hf O O O Be O Be Mg O Be O O O Mg O O Mg O O Mg Be O O Mg Be Be Mg", "tags": "000100001100000111100001011101001111100100100110101111101101001110011110211212212211111222212122211111211222112122121222111211122212112221212112111111111111111111111111", "positions_angstrom": [[8.595, 2.858, 5.468], [7.49, 2.323, 7.778], [4.572, 2.184, 8.062], [5.786, 7.413, 12.588], [8.938, 7.068, 8.719], [7.246, 3.088, 6.369], [4.482, 1.883, 6.473], [7.182, 4.684, 6.651], [7.569, 3.651, 12.013], [4.504, 0.171, 9.865], [0.291, 10.341, 8.132], [3.583, 8.041, 6.016], [9.866, 8.601, 6.426], [5.073, 6.066, 6.58], [10.054, 2.414, 6.07], [10.066, 4.794, 11.742], [1.942, 5.743, 12.189], [4.484, 1.771, 9.612], [3.061, 2.108, 10.292], [5.875, 2.416, 5.789], [7.478, 7.368, 6.618], [3.532, 6.531, 6.62], [8.811, 2.454, 8.7], [5.84, 8.449, 11.351], [6.568, 6.095, 7.154], [8.777, 3.744, 9.661], [2.098, 9.27, 10.658], [2.383, 1.869, 11.745], [2.935, 6.519, 8.14], [3.288, 4.9, 10.327], [10.207, 0.818, 5.732], [3.209, 9.513, 6.603], [2.558, 3.311, 12.457], [0.659, 8.988, 11.386], [9.901, 1.5, 13.757], [3.169, 0.816, 12.759], [8.961, 1.139, 9.609], [2.65, 5.409, 5.806], [6.499, 6.269, 8.775], [5.706, 2.557, 10.338], [4.184, 0.282, 6.228], [2.167, 3.931, 6.347], [0.927, 5.792, 9.692], [8.343, 9.506, 8.245], [10.048, 2.59, 7.68], [7.654, 6.889, 9.709], [5.038, 4.445, 12.103], [9.527, 10.202, 9.142], [7.982, 5.916, 10.921], [0.786, 3.398, 5.644], [3.311, 4.696, 12.034], [3.689, 0.721, 14.314], [9.938, 9.42, 10.443], [4.465, 8.279, 10.477], [0.625, 5.933, 11.261], [2.064, 4.099, 7.982], [3.5, 9.383, 9.786], [2.619, -0.132, 15.224], [1.741, 9.798, 6.008], [8.618, 4.454, 11.087], [8.673, 8.107, 7.45], [3.147, 9.31, 8.206], [0.243, 7.438, 11.657], [6.196, 9.837, 12.109], [10.047, 2.628, 14.895], [3.262, 2.797, 5.942], [2.335, 5.307, 9.052], [7.1, 8.234, 10.36], [5.838, 1.989, 12.895], [6.022, 3.134, 11.825], [8.66, 2.362, 15.739], [0.245, 10.005, 6.542], [3.662, 2.282, 23.268], [7.479, 0.135, 17.428], [2.097, 9.499, 19.579], [1.22, 2.281, 23.329], [8.405, 0.569, 19.195], [2.369, 4.03, 22.903], [8.87, 7.53, 21.314], [0.654, 9.421, 17.984], [-0.219, 5.78, 21.804], [8.91, 9.285, 23.265], [4.885, 7.59, 17.913], [2.54, 5.957, 18.882], [3.512, 5.203, 13.813], [6.856, 4.363, 17.633], [7.351, 7.752, 17.464], [8.91, 2.284, 23.267], [6.468, 2.282, 23.322], [2.368, 0.53, 22.902], [6.149, 0.533, 21.504], [-0.031, 4.222, 17.683], [7.615, 4.032, 22.896], [3.664, 4.002, 19.112], [1.22, 9.278, 23.328], [-0.217, 2.282, 21.799], [8.872, 0.538, 21.311], [3.341, 0.697, 19.182], [3.279, 7.877, 19.104], [4.702, 9.417, 19.717], [0.029, 10.009, 16.058], [7.325, 9.269, 19.605], [2.369, 7.529, 22.905], [8.161, 8.888, 14.933], [3.746, 4.038, 15.526], [5.031, 5.782, 21.794], [6.145, 4.033, 21.505], [7.616, 7.531, 22.897], [5.102, -0.088, 14.28], [6.007, 9.318, 18.061], [3.622, 0.533, 21.317], [2.402, 8.481, 17.31], [6.469, 5.783, 23.32], [3.662, 9.285, 23.274], [8.625, 7.684, 19.097], [3.62, 7.536, 21.318], [10.235, 5.806, 16.354], [7.618, 0.533, 22.894], [0.897, 0.531, 21.513], [-0.216, 9.28, 21.798], [1.979, 5.37, 16.059], [0.971, 2.566, 17.81], [2.093, 2.396, 19.547], [5.031, 2.282, 21.796], [2.927, 3.187, 17.377], [5.294, 5.284, 19.673], [6.108, 7.255, 15.255], [0.895, 4.033, 21.517], [1.222, 5.78, 23.335], [3.665, 5.782, 23.271], [9.896, 9.265, 19.626], [6.47, 9.283, 23.322], [8.442, 5.78, 19.485], [0.258, 6.975, 14.843], [8.867, 4.038, 21.312], [3.618, 4.036, 21.315], [8.91, 5.781, 23.276], [10.173, 1.049, 18.447], [0.897, 7.526, 21.516], [5.998, 6.106, 16.913], [5.031, 9.283, 21.799], [7.212, 4.241, 19.536], [-0.178, 4.222, 14.736], [6.147, 7.533, 21.506], [10.167, 7.49, 17.739], [1.271, 0.522, 15.864], [0.884, 1.413, 11.563], [5.712, 0.51, 12.913], [5.469, 5.868, 13.677], [4.74, 2.311, 19.626], [0.147, 0.754, 12.688], [0.839, 2.051, 15.79], [8.24, 5.95, 15.946], [1.977, 0.515, 17.49], [1.483, 5.645, 14.127], [4.2, 5.201, 17.221], [5.728, 4.603, 15.258], [8.586, 0.284, 15.787], [4.382, -0.058, 17.475], [7.728, 2.343, 19.553], [6.304, 8.785, 13.985], [7.703, 7.556, 15.703], [3.82, 2.194, 14.946], [0.388, 9.691, 12.839], [7.538, 3.926, 15.83], [3.064, 9.929, 16.733], [2.718, 5.762, 17.317], [10.161, 8.742, 14.464]]}, "run_times": ["melt and quench of 2 cells with the learned potential PET-MAD, 64 runs (168 atoms): 2,767 to 6,503 s each on 4 vCPUs (AMD EPYC, Intel Xeon).", "r²SCAN relaxation, 128 runs (168 atoms): 121 to 727 s each on 16 vCPUs (AMD EPYC, Intel Xeon).", "HSE06 single point, 4 runs (168 atoms): 395 to 955 s each on 16 vCPUs (AMD EPYC, Intel Xeon)."]}